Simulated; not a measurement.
{"formula": "Ba2CoWO6", "space_group": "Fm-3m", "property": "the electronic and static permittivities, Born charges and optical vibrations at Γ", "method": {"name": "the dielectric response, starting from the crystal as relaxed in r²SCAN", "program": "our DFT code", "run_in": "PBEsol+U", "as_run": ["Perturbation theory here doesn't take r²SCAN with spin, so the crystal was relaxed again in PBEsol+U, with a U of 3.32 eV on Co and 6.2 eV on W. Its cell is then 1.2% smaller, and its gap on the k-mesh is 1.77 eV."], "in_general": "Perturbation theory gives the electronic permittivity and Born charges, without dispersion corrections. Where it can't take the ground state's functional, the crystal is relaxed in another. Harmonic vibrations give the ions' part. Against measurements, r²SCAN's electronic permittivity was typically 5% off (HSE06's 2%), at worst 31% high or 66% low, and the top frequency 3%. Across 120 crystals, r²SCAN's static permittivity was typically 4% off below 20, and 21% above. Our DFT code gives the electrons' response and force constants. A repeat uses VASP. Our own scripts take slopes where VASP gives only forces or Berry phases, impose symmetry and sum rules, find the modes, and apply Gonze and Lee's formulas.", "caveats": ["In our tests on other crystals, without a U, PBEsol's electronic permittivity was typically 10% above measurement, and more at narrow gaps."]}, "notes": ["Our DFT code calculated the response to a field and the vibrations at Γ by perturbation theory in PBEsol+U, for the relaxed crystal, in its magnetic order and averaged over that order's domains."], "values": {"electronic_permittivity": 5.25, "static_permittivity": 24.4, "refractive_index": 2.291, "birefringence": 0, "lowest_optical_vibration_at_Γ_in_cm⁻¹": 112, "highest_vibration_at_Γ_without_the_longitudinal_shift_in_cm⁻¹": 807, "highest_vibration_at_Γ_with_the_longitudinal_shift_in_cm⁻¹": 807}, "structure": {"cell": {"a": 8.104}, "sites": [["Ba", "8c", 0.25, 0.25, 0.25], ["Co", "4a", 0, 0, 0], ["W", "4b", 0.5, 0.5, 0.5], ["O", "24e", 0.2618, 0, 0]], "relaxed_in": "r²SCAN", "starting_structure": "a measured one from the Crystallography Open Database"}, "notes_on_the_results": {"notes": ["Perturbation theory here doesn't take r²SCAN with spin, so the crystal was relaxed again in PBEsol+U, with a U of 3.32 eV on Co and 6.2 eV on W. Its cell is then 1.2% smaller, and its gap on the k-mesh is 1.77 eV. In our tests on other crystals, without a U, PBEsol's electronic permittivity was typically 10% above measurement, and more at narrow gaps.", "Electronic permittivity ε∞, with the ions held: 5.25. Well below the gap and above the vibrations, the mean gives a refractive index of 2.291.", "Born charges in e, as means over directions: Ba +2.88, Co +2.81, W +7.39, O −2.66 (principal values −4.25, −1.86 and −1.86).", "Static permittivity, with the ions free and the cell held: 24.4. Of the 19.1 that the ions add to the mean, 6.09 comes from the vibration at 126 cm⁻¹ (kinetic energy 55% Ba, 23% W and 15% O), 6.01 from that at 297 cm⁻¹ (59% O and 39% W) and 5.44 from that at 207 cm⁻¹ (81% Co and 14% O). The polar vibrations' mean frequency, weighted by what each adds and taken over inverse squares, is 181 cm⁻¹.", "Optical vibrations at Γ, without the longitudinal shift, in cm⁻¹: 112 (×3), 115 (×3), 126* (×3), 207* (×3), 252 (×3), 297* (×3), 411 (×3), 556 (×2), 574* (×3), 807. Those marked * are infrared-active. The lowest one's kinetic energy is 100% O, and the highest one's 100% O. With the field that a long polar wave brings, the polar vibrations reach 700 cm⁻¹ at most, so the highest frequency is still the 807 of one that isn't polar."]}, "run_times": {"this_calculation": ["Our DFT code, PBEsol+U single point, 4 runs (10 atoms, spin-polarised): from 5 s (50 k-points, light settings) to 10 s (4×4×4 k-mesh) on 4 vCPUs (AMD EPYC), summing to 28 s.", "Our DFT code, PBEsol+U search for the lowest filling of the orbitals, 2 runs (10 atoms, spin-polarised, light settings): 4 s (25 k-points) and 10 s (16 k-points) on 4 vCPUs (AMD EPYC).", "Our DFT code, PBEsol+U relaxation (10 atoms, 4×4×4 k-mesh, spin-polarised, 8 steps): 41 s on 4 vCPUs (AMD EPYC).", "Our DFT code, PBEsol+U relaxation (10 atoms, 7×7×7 k-mesh, spin-polarised, 2 steps): 7 s on 16 vCPUs (AMD EPYC).", "Our DFT code, PBEsol+U single point with band energies, 2 runs (10 atoms, 7×7×7 k-mesh, spin-polarised): 21 s (bands at 63 k-points) and 21 s (bands at 42 k-points) on 4 vCPUs (AMD EPYC).", "Our DFT code, PBEsol+U DFPT Γ-point phonons, permittivity and Born charges with their ground state (10 atoms, 5×5×5 k-mesh, 6×6×6 k-mesh for the field's response in a reduced basis, spin-polarised): 1.8 min on 16 vCPUs (AMD EPYC).", "Together these used 39 vCPU-minutes."]}}